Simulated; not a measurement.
{"formula": "WSe2", "space_group": "P6_3/mmc", "property": "a calculation that gave no result", "of": {"calculation": "the study of a defect in HSE06", "settings": {"put": "Re", "on": "W", "light": true}}, "method": {"name": "the study of a defect in HSE06, for the crystal as relaxed in r²SCAN+rVV10", "program": "VASP 6.6.1"}, "notes": ["The remaining notes are on the crystal's structure and ground state.", "The gap in r²SCAN+rVV10 is typically 20 to 30% too narrow, by our tests."], "structure": {"cell": {"a": 3.3, "c": 13.149}, "sites": [["W", "2c", "1/3", "2/3", 0.25], ["Se", "4f", "1/3", "2/3", 0.6233]], "relaxed_in": "r²SCAN+rVV10", "starting_structure": "a measured one from the Crystallography Open Database"}, "ground_state": {"method": "r²SCAN+rVV10", "program": "our DFT code", "energy_above_hull_meV_per_atom": 0, "magnetic_order": "none"}, "notes_on_the_results": {"notes": ["Not enough of the hybrid's runs finished soundly to give an energy."]}, "run_times": {"this_calculation": ["Our DFT code, r²SCAN single point, 2 runs (6 atoms): 4 s (363 k-points) and 6 s (98 k-points) on 4 vCPUs.", "Our DFT code, r²SCAN single point with band energies, 3 runs (6 atoms): from 4 s (98 k-points, bands at 27 k-points) to 15 s (243 k-points, bands at 4 k-points) on 4 vCPUs, summing to 28 s.", "Our DFT code, HSE06 single point with band energies (6 atoms, 128 k-points, bands at 3 k-points): 21 s on 16 vCPUs (AMD EPYC).", "Our DFT code, r²SCAN DFPT Γ-point phonons, permittivity and Born charges with their ground state (6 atoms, 128 k-points, 128-point k-mesh for the density and further k-points of its own for the field's response): 44 s on 4 vCPUs (AMD EPYC 9R45).", "pydefect, finite-size charge corrections, 26 runs: 2 to 4 s each on 4 vCPUs, summing to 63 s."]}}